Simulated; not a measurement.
{"formula": "Rb2LaF6", "space_group": "P-62m", "property": "band gap", "method": {"name": "HSE06, without phonons or spin–orbit coupling", "program": "dft", "known_error": "In our tests HSE06 and r²SCAN disagreed on which magnets are half-metals, as on Co₂MnSi and Co₂FeSi, and we have no test of one spin's gap against measurement."}, "notes": ["HSE06 exaggerates a metal's splitting of the spins, and can make a half-metal of one that really has no such gap, or no moments.", "The calculation keeps the crystal's symmetry, so it could miss a gap that needs orbitals or charges to order, or atoms to pair.", "The remaining notes are on the crystal's structure and ground state.", "r²SCAN can give a metal moments that are too large, or that the real one lacks, and can choose the wrong order."], "caution": "The crystal's structure or ground state is in some doubt; see the notes after the results.", "values": {"band_gap_eV": 0.0, "gap_of_one_spin_eV": 9.55, "sizes_of_the_largest_moments_within_atomic_spheres_μB": {"F": 0.23}}, "structure": {"cell": {"a": 6.96, "c": 3.835}, "sites": [["Rb", "2c", "1/3", "2/3", 0], ["La", "1b", 0, 0, 0.5], ["F", "3f", 0.2265, 0, 0], ["F", "3g", 0.6521, 0, 0.5]], "relaxed_in": "r²SCAN", "starting_structure": "a calculated one from the Alexandria database"}, "ground_state": {"method": "r²SCAN", "program": "dft", "energy_above_hull_meV_per_atom": 68, "band_gap_eV": 0.0, "magnetic_order": "ferromagnetic", "kind_of_order_is_decided_in_this_method": false}, "notes_on_the_results": {"notes": ["It is a half-metal in HSE06: the majority spin has a gap of 9.55 eV, with the Fermi level about 1.1 eV above the gap's lower edge.", "In r²SCAN it is a half-metal too.", "The remaining notes are on the crystal's structure and ground state.", "Another structure of this formula, one built by analogy with a form of Rb₂TbF₆, in space group C2/c, lies 15 meV per atom below the crystal.", "The magnetic order is undecided, since the lowest states are too close to rank with confidence.", "The crystal's carriers and moments are those of holes in its anions' p bands. A functional without exact exchange spreads such holes too far, and so can a hybrid on the same symmetric structure. A real crystal would probably trap them, on single anions or in bonds between two, and not be a magnetic metal."]}, "run_times": {"this_property": ["HSE06 single point with band energies (9 atoms, 112 k-points, bands at 12 k-points, spin-polarised): 45 s on 16 vCPUs (AMD EPYC)."]}}